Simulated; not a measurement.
{"formula": "SmCrO3", "space_group": "Pnma", "property": "infrared spectrum", "method": {"name": "r²SCAN+U (U = 1 eV on Cr), from the harmonic vibrations at Γ and the Born charges, with those charges from Berry phases, and with the electronic permittivity in HSE06", "program": "our DFT code", "known_error": "In our tests of r²SCAN on 200 measured infrared and Raman lines of 41 crystals, half of the frequencies were within 1.6% and nine in ten within 7%, soft ones worst, but no intensity was compared with a measurement; none of those tests used our PAW files with 4f in the core or was on a magnet."}, "notes": ["By symmetry, the optical modes are 7Ag + 5B1g + 7B2g + 5B3g, seen in Raman spectra alone; 9B1u + 7B2u + 9B3u, seen in infrared spectra alone; and 8Au, seen in neither.", "The lines are at their harmonic, transverse frequencies. Stability away from Γ wasn't calculated. Intensities are areas, averaged over directions and for a mole of the formula as it's written. A relative one has the largest as 100, and is null where symmetry forbids the line. Brackets give the direction of the field that is absorbed. Only the main shares of the kinetic energy are given.", "The remaining notes are on the crystal's structure and ground state.", "Sm is calculated as trivalent, with its 4f electrons held in the core, so their moment and levels are left out. Its PAW file is pslibrary's, regenerated with an added f projector that was set by agreement with VASP.", "Sm's empty 4f level may really lie below the conduction band, and narrow the gap.", "In our tests on oxides, the gap in r²SCAN with a U missed measured ones by 0.5 eV on average, and was about as often too wide as too narrow.", "r²SCAN+U can choose the wrong magnetic order, or give one to a crystal that really has none."], "caution": "Some of these results are doubtful; see the notes after them.", "values": {"infrared_active_lines": 25, "strongest_line_cm-1": 393, "its_intensity_km_per_mol": 706, "total_intensity_km_per_mol": 4605, "highest_polar_longitudinal_frequency_cm-1": 716, "lines": [{"frequency_cm-1": 96, "symmetry": "Au", "relative_intensity": null, "raman_active": false, "kinetic_energy": "Sm 90%"}, {"frequency_cm-1": 108, "symmetry": "Ag", "relative_intensity": null, "raman_active": true, "kinetic_energy": "Sm 95%"}, {"frequency_cm-1": 111, "symmetry": "B2g", "relative_intensity": null, "raman_active": true, "kinetic_energy": "Sm 98%"}, {"frequency_cm-1": 128, "symmetry": "B3u (∥ a)", "relative_intensity": 1, "raman_active": false, "kinetic_energy": "Sm 86%"}, {"frequency_cm-1": 136, "symmetry": "B1u (∥ c)", "relative_intensity": 0, "raman_active": false, "kinetic_energy": "Sm 88%"}, {"frequency_cm-1": 142, "symmetry": "B3g", "relative_intensity": null, "raman_active": true, "kinetic_energy": "Sm 98%"}, {"frequency_cm-1": 144, "symmetry": "Ag", "relative_intensity": null, "raman_active": true, "kinetic_energy": "Sm 90%"}, {"frequency_cm-1": 162, "symmetry": "B2g", "relative_intensity": null, "raman_active": true, "kinetic_energy": "Sm 99%"}, {"frequency_cm-1": 166, "symmetry": "B1g", "relative_intensity": null, "raman_active": true, "kinetic_energy": "Sm 88%"}, {"frequency_cm-1": 184, "symmetry": "B2u (∥ b)", "relative_intensity": 32, "raman_active": false, "kinetic_energy": "Sm 36%, O 35%, Cr 28%"}, {"frequency_cm-1": 185, "symmetry": "B1u (∥ c)", "relative_intensity": 34, "raman_active": false, "kinetic_energy": "Sm 37%, Cr 32%, O 31%"}, {"frequency_cm-1": 193, "symmetry": "Au", "relative_intensity": null, "raman_active": false, "kinetic_energy": "Cr 52%, O 40%"}, {"frequency_cm-1": 203, "symmetry": "B3u (∥ a)", "relative_intensity": 25, "raman_active": false, "kinetic_energy": "Sm 40%, Cr 37%, O 23%"}, {"frequency_cm-1": 205, "symmetry": "B2u (∥ b)", "relative_intensity": 0, "raman_active": false, "kinetic_energy": "Cr 67%, O 31%"}, {"frequency_cm-1": 231, "symmetry": "B1g", "relative_intensity": null, "raman_active": true, "kinetic_energy": "O 97%"}, {"frequency_cm-1": 249, "symmetry": "Ag", "relative_intensity": null, "raman_active": true, "kinetic_energy": "O 88%"}, {"frequency_cm-1": 259, "symmetry": "Au", "relative_intensity": null, "raman_active": false, "kinetic_energy": "Cr 84%, O 16%"}, {"frequency_cm-1": 277, "symmetry": "B2g", "relative_intensity": null, "raman_active": true, "kinetic_energy": "O 99%"}, {"frequency_cm-1": 283, "symmetry": "B3u (∥ a)", "relative_intensity": 2, "raman_active": false, "kinetic_energy": "Cr 55%, O 45%"}, {"frequency_cm-1": 311, "symmetry": "Au", "relative_intensity": null, "raman_active": false, "kinetic_energy": "O 82%, Cr 18%"}, {"frequency_cm-1": 317, "symmetry": "B1u (∥ c)", "relative_intensity": 3, "raman_active": false, "kinetic_energy": "Cr 50%, O 42%"}, {"frequency_cm-1": 321, "symmetry": "Ag", "relative_intensity": null, "raman_active": true, "kinetic_energy": "O 100%"}, {"frequency_cm-1": 321, "symmetry": "B3u (∥ a)", "relative_intensity": 2, "raman_active": false, "kinetic_energy": "O 60%, Cr 34%"}, {"frequency_cm-1": 327, "symmetry": "B3g", "relative_intensity": null, "raman_active": true, "kinetic_energy": "O 98%"}, {"frequency_cm-1": 334, "symmetry": "B1u (∥ c)", "relative_intensity": 18, "raman_active": false, "kinetic_energy": "O 80%, Cr 19%"}, {"frequency_cm-1": 358, "symmetry": "B2u (∥ b)", "relative_intensity": 32, "raman_active": false, "kinetic_energy": "Cr 54%, O 46%"}, {"frequency_cm-1": 365, "symmetry": "B3u (∥ a)", "relative_intensity": 0, "raman_active": false, "kinetic_energy": "O 54%, Cr 40%"}, {"frequency_cm-1": 368, "symmetry": "B2u (∥ b)", "relative_intensity": 1, "raman_active": false, "kinetic_energy": "Cr 83%, O 16%"}, {"frequency_cm-1": 371, "symmetry": "Au", "relative_intensity": null, "raman_active": false, "kinetic_energy": "Cr 93%"}, {"frequency_cm-1": 373, "symmetry": "B2g", "relative_intensity": null, "raman_active": true, "kinetic_energy": "O 98%"}, {"frequency_cm-1": 374, "symmetry": "B1u (∥ c)", "relative_intensity": 10, "raman_active": false, "kinetic_energy": "Cr 70%, O 29%"}, {"frequency_cm-1": 378, "symmetry": "Ag", "relative_intensity": null, "raman_active": true, "kinetic_energy": "O 98%"}, {"frequency_cm-1": 389, "symmetry": "B1g", "relative_intensity": null, "raman_active": true, "kinetic_energy": "O 93%"}, {"frequency_cm-1": 393, "symmetry": "B3u (∥ a)", "relative_intensity": 100, "raman_active": false, "kinetic_energy": "O 58%, Cr 42%"}, {"frequency_cm-1": 412, "symmetry": "B1u (∥ c)", "relative_intensity": 12, "raman_active": false, "kinetic_energy": "Cr 62%, O 36%", "motion": "stretches Cr–O"}, {"frequency_cm-1": 418, "symmetry": "Au", "relative_intensity": null, "raman_active": false, "kinetic_energy": "O 75%, Cr 23%"}, {"frequency_cm-1": 434, "symmetry": "B2u (∥ b)", "relative_intensity": 67, "raman_active": false, "kinetic_energy": "O 76%, Cr 23%"}, {"frequency_cm-1": 450, "symmetry": "B1u (∥ c)", "relative_intensity": 97, "raman_active": false, "kinetic_energy": "O 73%, Cr 26%"}, {"frequency_cm-1": 463, "symmetry": "B3g", "relative_intensity": null, "raman_active": true, "kinetic_energy": "O 100%"}, {"frequency_cm-1": 466, "symmetry": "B2g", "relative_intensity": null, "raman_active": true, "kinetic_energy": "O 99%"}, {"frequency_cm-1": 469, "symmetry": "B3u (∥ a)", "relative_intensity": 19, "raman_active": false, "kinetic_energy": "O 74%, Cr 26%"}, {"frequency_cm-1": 470, "symmetry": "Ag", "relative_intensity": null, "raman_active": true, "kinetic_energy": "O 100%"}, {"frequency_cm-1": 488, "symmetry": "B1u (∥ c)", "relative_intensity": 0, "raman_active": false, "kinetic_energy": "O 94%"}, {"frequency_cm-1": 522, "symmetry": "B2g", "relative_intensity": null, "raman_active": true, "kinetic_energy": "O 100%"}, {"frequency_cm-1": 529, "symmetry": "B2u (∥ b)", "relative_intensity": 0, "raman_active": false, "kinetic_energy": "O 88%", "motion": "stretches Cr–O"}, {"frequency_cm-1": 539, "symmetry": "B3u (∥ a)", "relative_intensity": 69, "raman_active": false, "kinetic_energy": "O 91%", "motion": "stretches Cr–O"}, {"frequency_cm-1": 540, "symmetry": "Au", "relative_intensity": null, "raman_active": false, "kinetic_energy": "O 88%", "motion": "stretches Cr–O"}, {"frequency_cm-1": 553, "symmetry": "B3u (∥ a)", "relative_intensity": 5, "raman_active": false, "kinetic_energy": "O 74%, Cr 26%"}, {"frequency_cm-1": 553, "symmetry": "Au", "relative_intensity": null, "raman_active": false, "kinetic_energy": "O 86%", "motion": "stretches Cr–O"}, {"frequency_cm-1": 560, "symmetry": "B2u (∥ b)", "relative_intensity": 77, "raman_active": false, "kinetic_energy": "O 89%", "motion": "stretches Cr–O"}, {"frequency_cm-1": 561, "symmetry": "B1u (∥ c)", "relative_intensity": 44, "raman_active": false, "kinetic_energy": "O 94%", "motion": "stretches Cr–O"}, {"frequency_cm-1": 563, "symmetry": "B1g", "relative_intensity": null, "raman_active": true, "kinetic_energy": "O 100%", "motion": "stretches Cr–O"}, {"frequency_cm-1": 567, "symmetry": "Ag", "relative_intensity": null, "raman_active": true, "kinetic_energy": "O 100%", "motion": "stretches Cr–O"}, {"frequency_cm-1": 573, "symmetry": "B3g", "relative_intensity": null, "raman_active": true, "kinetic_energy": "O 100%", "motion": "stretches Cr–O"}, {"frequency_cm-1": 678, "symmetry": "B1g", "relative_intensity": null, "raman_active": true, "kinetic_energy": "O 99%", "motion": "stretches Cr–O"}, {"frequency_cm-1": 692, "symmetry": "B2g", "relative_intensity": null, "raman_active": true, "kinetic_energy": "O 100%", "motion": "stretches Cr–O"}, {"frequency_cm-1": 714, "symmetry": "B3g", "relative_intensity": null, "raman_active": true, "kinetic_energy": "O 100%", "motion": "stretches Cr–O"}]}, "structure": {"cell": {"a": 5.534, "b": 7.648, "c": 5.35}, "sites": [["Sm", "4c", 0.0565, 0.25, 0.4862], ["Cr", "4a", 0, 0, 0], ["O", "4c", 0.475, 0.25, 0.5904], ["O", "8d", 0.205, 0.5475, 0.7027]], "relaxed_in": "r²SCAN+U (U = 1 eV on Cr)", "starting_structure": "a calculated one from the Materials Project"}, "ground_state": {"method": "r²SCAN+U", "program": "our DFT code", "energy_above_hull_meV_per_atom": 0, "magnetic_order_without_4f_moments": "antiferromagnetic"}, "notes_on_the_results": {"notes": ["The field's k-mesh was a little too coarse. So HSE06's response is corrected by half of the change that PBEsol+U shows from that mesh to a converged one, since HSE06's electronic permittivity changed by about that share in our tests. Uncorrected, the mean electronic permittivity is 4.71. In our tests HSE06's electronic permittivity was 5% below the measured one in MnO, and 7 to 25% below PBEsol+U's in four oxides.", "Only a few kinds of bond are examined in naming a mode's motion, so it may also stretch others. The measured lines, matched by symmetry and order, are from Weber et al. (arXiv:1112.3618; at 300 K).", "The second strongest line, at 450 cm⁻¹, is 97% as strong as the strongest, so a small error could make them change places.", "The Born charges, as means over directions and each element's atoms, are 4.04 for Sm, 3.42 for Cr and −2.49 for O. A line's dipole needn't follow from the mean Born charges, since their principal values run from −3.39 to −1.75 for O.", "The remaining notes are on the crystal's structure and ground state.", "Learned potentials relaxed some other structures of this formula and put them higher, and DFT didn't calculate them, so one may still be lower."]}, "run_times": {"this_property": ["Our DFT code, r²SCAN+U finite-difference Γ-point phonons with their ground state (20 atoms, 36 k-points, spin-polarised): 7.7 min on 16 vCPUs (AMD EPYC).", "Our DFT code, r²SCAN+U single point with Berry-phase polarisation, 18 runs (20 atoms, 60 k-points, spin-polarised): 11 to 24 s each on 16 vCPUs (AMD EPYC), summing to 5.2 min.", "Our DFT code, HSE06 single point (20 atoms, 18 k-points, spin-polarised): 1.8 min on 16 vCPUs (AMD EPYC).", "Our DFT code, HSE06 DFPT permittivity and Born charges with their ground state (20 atoms, 18 k-points, spin-polarised): 17 min on 16 vCPUs (AMD EPYC).", "Our DFT code, PBEsol+U single point (20 atoms, 36 k-points, spin-polarised): 21 s on 4 vCPUs (AMD EPYC).", "Our DFT code, PBEsol+U single point (20 atoms, 200 k-points, spin-polarised): 28 s on 16 vCPUs (AMD EPYC).", "Our DFT code, PBEsol+U single point with band energies, 2 runs (20 atoms, 200 k-points, spin-polarised): 31 s (bands at 51 k-points) and 41 s (bands at 101 k-points) on 16 vCPUs.", "Our DFT code, PBEsol+U DFPT permittivity and Born charges with their ground state, 2 runs (20 atoms, spin-polarised): 54 s (18 k-points) and 4.6 min (72 k-points, 288-point k-mesh for the field's response in a reduced basis) on 16 vCPUs (AMD EPYC).", "Together these used 10 vCPU-hours."]}}